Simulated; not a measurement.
{"formula": "Sc2Ni2Sn", "space_group": "P4/mbm", "property": "shifts of the vibrations at Γ with pressure", "method": {"name": "harmonic modes at Γ, from force constants by perturbation theory in r²SCAN, in cells with 2% less and more volume, with the shape and atoms relaxed", "program": "The DFT code, with our own scripts for the modes and their slopes", "known_error": "In our only test on a metal, Sb, the slope was nearly twice the measured one, while in 14 insulators without moments, half of 62 measured slopes, all under 10 cm⁻¹ per GPa, were met within 0.4."}, "notes": ["A Grüneisen parameter is −d ln ν/d ln V, and a slope is that times the frequency over the bulk modulus, both at zero pressure and 0 K.", "In our tests, two codes' Grüneisen parameters differed by up to 0.15 for lines above 170 cm⁻¹, and mostly by up to 0.4 for those from 90 to 150, and none under 90 was compared. For a line near 90 cm⁻¹ that pressure softens fast, they were −5.9 and −4.4.", "In our tests on 20 non-magnetic metals in r²SCAN, 1.5 times the k-points along each axis changed the highest line's Grüneisen parameter by 3% or less in 18, and by 10 and 14% in the other two.", "The k-points can move a metal's low modes far: in our tests a denser mesh raised one by half in one metal, and made a large imaginary one real in another.", "The values leave out spin–orbit coupling."], "caution": "Some of these results are doubtful; see the notes after them.", "structure": {"cell": {"a": 7.08, "c": 3.356}, "sites": [["Sc", "4g", 0.1693, 0.6693, 0], ["Ni", "4h", 0.3762, 0.8762, 0.5], ["Sn", "2b", 0, 0, 0.5]], "relaxed_in": "r²SCAN", "starting_structure": "a measured one from the Crystallography Open Database"}, "values": {"highest_mode_slope_cm-1_per_GPa": 3.2, "highest_mode_gruneisen_parameter": 1.5, "least_gruneisen_parameter_of_modes_from_50_cm-1": 1.0, "modes": [{"frequency_cm-1": 98, "symmetry": "Eu", "allowed_in": "infrared", "gruneisen_parameter": 2.0, "slope_cm-1_per_GPa": 1.8, "kinetic_energy_and_motion": "Sn 67%, Ni 17%, Sc 16%"}, {"frequency_cm-1": 100, "symmetry": "A1u", "allowed_in": "neither Raman nor infrared", "gruneisen_parameter": 1.3, "slope_cm-1_per_GPa": 1.2, "kinetic_energy_and_motion": "Sn 100%"}, {"frequency_cm-1": 112, "symmetry": "B1g", "allowed_in": "Raman", "gruneisen_parameter": 2.4, "slope_cm-1_per_GPa": 2.4, "kinetic_energy_and_motion": "Ni 87%"}, {"frequency_cm-1": 120, "symmetry": "A2u", "allowed_in": "infrared", "gruneisen_parameter": 1.2, "slope_cm-1_per_GPa": 1.4, "kinetic_energy_and_motion": "Sn 61%, Ni 33%"}, {"frequency_cm-1": 121, "symmetry": "A2g", "allowed_in": "neither Raman nor infrared", "gruneisen_parameter": 1.6, "slope_cm-1_per_GPa": 1.8, "kinetic_energy_and_motion": "Ni 80%, Sc 20%"}, {"frequency_cm-1": 128, "symmetry": "Eu", "allowed_in": "infrared", "gruneisen_parameter": 1.7, "slope_cm-1_per_GPa": 1.9, "kinetic_energy_and_motion": "Ni 56%, Sn 42%"}, {"frequency_cm-1": 132, "symmetry": "A1g", "allowed_in": "Raman", "gruneisen_parameter": 1.0, "slope_cm-1_per_GPa": 1.2, "kinetic_energy_and_motion": "Sc 53%, Ni 47%"}, {"frequency_cm-1": 136, "symmetry": "B1u", "allowed_in": "neither Raman nor infrared", "gruneisen_parameter": 1.8, "slope_cm-1_per_GPa": 2.1, "kinetic_energy_and_motion": "Ni 86%"}, {"frequency_cm-1": 139, "symmetry": "Eg", "allowed_in": "Raman", "gruneisen_parameter": 1.4, "slope_cm-1_per_GPa": 1.8, "kinetic_energy_and_motion": "Ni 77%, Sc 23%"}, {"frequency_cm-1": 158, "symmetry": "Eu", "allowed_in": "infrared", "gruneisen_parameter": 2.2, "slope_cm-1_per_GPa": 3.1, "kinetic_energy_and_motion": "Ni 64%, Sn 34%"}, {"frequency_cm-1": 177, "symmetry": "B1u", "allowed_in": "neither Raman nor infrared", "gruneisen_parameter": 1.67, "slope_cm-1_per_GPa": 2.7, "kinetic_energy_and_motion": "Sc 86%"}, {"frequency_cm-1": 186, "symmetry": "B1g", "allowed_in": "Raman", "gruneisen_parameter": 1.88, "slope_cm-1_per_GPa": 3.2, "kinetic_energy_and_motion": "Sc 87%"}, {"frequency_cm-1": 189, "symmetry": "B2g", "allowed_in": "Raman", "gruneisen_parameter": 2.01, "slope_cm-1_per_GPa": 3.4, "kinetic_energy_and_motion": "Ni 74%, Sc 26%"}, {"frequency_cm-1": 189, "symmetry": "Eg", "allowed_in": "Raman", "gruneisen_parameter": 2.06, "slope_cm-1_per_GPa": 3.5, "kinetic_energy_and_motion": "Sc 77%, Ni 23%"}, {"frequency_cm-1": 191, "symmetry": "A2g", "allowed_in": "neither Raman nor infrared", "gruneisen_parameter": 2.21, "slope_cm-1_per_GPa": 3.8, "kinetic_energy_and_motion": "Sc 80%, Ni 20%"}, {"frequency_cm-1": 206, "symmetry": "Eu", "allowed_in": "infrared", "gruneisen_parameter": 1.96, "slope_cm-1_per_GPa": 3.6, "kinetic_energy_and_motion": "Sc 71%, Ni 24%"}, {"frequency_cm-1": 213, "symmetry": "A2u", "allowed_in": "infrared", "gruneisen_parameter": 2.2, "slope_cm-1_per_GPa": 4.2, "kinetic_energy_and_motion": "Sc 67%, Ni 31%"}, {"frequency_cm-1": 216, "symmetry": "Eu", "allowed_in": "infrared", "gruneisen_parameter": 1.85, "slope_cm-1_per_GPa": 3.6, "kinetic_energy_and_motion": "Sc 81%, Sn 16%"}, {"frequency_cm-1": 232, "symmetry": "A1g", "allowed_in": "Raman", "gruneisen_parameter": 2.07, "slope_cm-1_per_GPa": 4.3, "kinetic_energy_and_motion": "Ni 53%, Sc 47%"}, {"frequency_cm-1": 233, "symmetry": "B2g", "allowed_in": "Raman", "gruneisen_parameter": 1.5, "slope_cm-1_per_GPa": 3.2, "kinetic_energy_and_motion": "Sc 74%, Ni 26%"}], "bulk_modulus_GPa": 111, "percent_change_of_axes_for_1_percent_of_volume": {"a": 0.27, "c": 0.45}}, "ground_state": {"method": "r²SCAN", "program": "dft", "energy_above_hull_meV_per_atom": 12, "magnetic_order": "none"}, "notes_on_the_results": {"notes": ["If it's really a metal, free electrons largely hide the infrared lines.", "A separate calculation of its harmonic spectrum, by frozen waves, found no imaginary mode at its own wavevectors.", "The remaining notes are on the crystal's structure and ground state.", "Learned potentials relaxed some other structures of this formula and put them higher, and DFT didn't calculate them, so one may still be lower."]}, "run_times": {"this_property": ["r²SCAN relaxation in a fixed cell, 7 runs (10 atoms, 500 k-points): from 8 s (1 step) to 15 s (3 steps) on 16 vCPUs (AMD EPYC), summing to 78 s.", "r²SCAN DFPT Γ-point phonons with their ground state, 3 runs (10 atoms, 500 k-points): 11 to 13 min each on 16 vCPUs (AMD EPYC), summing to 36 min.", "Together these used 10 vCPU-hours."]}}